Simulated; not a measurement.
{"formula": "Ca2TmPaO6", "space_group": "R3", "property": "band gap", "method": {"name": "HSE06, without phonons or spin–orbit coupling, but for the values that name the coupling", "program": "our DFT code", "known_error": "In our three tests on gaps that end in an empty f level, HSE06 without spin–orbit coupling lay 0 to 1.1 eV above the measured optical gap."}, "notes": ["Real 4f levels can lie within the gap, and absorb light below it.", "Coordinates of k are in the reciprocal axes of the conventional cell.", "The remaining notes are on the crystal's structure and ground state.", "Few compounds of Pa have been made, so a missing competing phase is likelier than usual.", "Tm is calculated as trivalent, with its 4f electrons held in the core, so their moment and levels are left out. Its PAW file is pslibrary's, regenerated with an added f projector that was set by agreement with VASP.", "Tm's empty 4f level may really lie below the conduction band, and narrow the gap.", "The ground state's values with spin–orbit coupling are our DFT code's without it, plus the changes that VASP finds in r²SCAN, since our DFT code can't add it with our PAW files that hold 4f electrons in the core."], "caution": "The crystal's structure or ground state is in some doubt; see the notes after the results.", "structure": {"cell": {"a": 5.818, "c": 14.928}, "sites": [["Ca", "3a", 0, 0, 0], ["Ca", "3a", 0, 0, 0.4979], ["Tm", "3a", 0, 0, 0.2187], ["Pa", "3a", 0, 0, 0.7165], ["O", "9b", 0.0594, 0.3544, 0.7856], ["O", "9b", 0.0624, 0.7007, 0.2878]], "relaxed_in": "r²SCAN", "starting_structure": "a calculated one from the Alexandria database"}, "values": {"band_gap_eV": 5.41, "gap_type": "indirect", "valence_top_at": "zone-boundary point k = (0, 0.5, 1)", "conduction_bottom_at": "zone-boundary point k = (0.5, 0, 0.5)", "least_direct_gap_eV": 5.47, "least_direct_gap_at": "zone-boundary point k = (0, 0.5, 1)", "band_gap_with_spin_orbit_eV": 5.1, "least_direct_gap_with_spin_orbit_eV": 5.17}, "ground_state": {"method": "r²SCAN", "program": "our DFT code", "energy_above_hull_meV_per_atom": 40, "band_gap_eV": 3.83, "band_gap_with_spin_orbit_eV": 3.52, "magnetic_order_without_4f_moments": "none"}, "notes_on_the_results": {"notes": ["The gap with spin–orbit coupling is HSE06's, less the 0.31 eV that the coupling takes from the gap in VASP's r²SCAN on this structure. That is only an estimate, and may be too wide, since VASP's band edges weren't searched for. The least direct gap with it is estimated in the same way. The coupling can't be added in our DFT code, since our PAW files with 4f electrons in the core are only scalar-relativistic.", "The remaining notes are on the crystal's structure and ground state.", "The ground state's band edges weren't searched for again with spin–orbit coupling, so its gap with that may be too wide."]}, "run_times": {"this_property": ["Our DFT code, HSE06 single point with band energies (10 atoms, 50 k-points, bands at 3 k-points): 30 s on 16 vCPUs (Intel Xeon)."]}}